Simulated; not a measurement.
{"formula": "NiPdF2", "space_group": "R-3m", "property": "band gap", "method": {"name": "HSE06, without phonons or spin–orbit coupling", "program": "dft", "known_error": "In our tests HSE06 left no gap in two magnets that are measured to have one of about 1 eV or more."}, "notes": ["The calculation keeps the crystal's symmetry, so it could miss a gap that needs orbitals or charges to order, or atoms to pair.", "Spin–orbit coupling, which is left out, can open a gap in a partly filled 4d or 5d shell.", "The remaining notes are on the crystal's structure and ground state.", "r²SCAN+U+rVV10 can choose the wrong magnetic order, or give one to a crystal that really has none."], "caution": "Some of these results are doubtful; see the notes after them.", "structure": {"cell": {"a": 2.869, "c": 23.519}, "sites": [["Ni", "3a", 0, 0, 0], ["Pd", "3b", 0, 0, 0.5], ["F", "6c", 0, 0, 0.3793]], "relaxed_in": "r²SCAN+U+rVV10 (U = 2.4 eV on Ni)", "starting_structure": "a calculated one from the Alexandria database"}, "values": {"band_gap_eV": 0.0, "sizes_of_the_largest_moments_within_atomic_spheres_μB": {"Ni": 1.73, "Pd": 0.44, "F": 0.11}}, "ground_state": {"method": "r²SCAN+U+rVV10", "program": "dft", "energy_above_hull_meV_per_atom": 533, "band_gap_eV": 0.0, "magnetic_order": "antiferromagnetic", "kind_of_order_is_decided_in_this_method": false}, "notes_on_the_results": {"notes": ["HSE06's state is the lower of two that were found with the d or f orbitals filled differently, by 2 meV per atom.", "The remaining notes are on the crystal's structure and ground state.", "The crystal's strongest bonds, judged by their lengths, formed layers before its relaxation, and now form a three-dimensional network.", "The magnetic order is undecided, since the lowest states are too close to rank with confidence.", "The crystal comes out as a metal with its U, which suits insulators: a U favours moments, and an order of charges or orbitals that would open a gap can be missed."]}, "run_times": {"this_property": ["HSE06 single point with band energies, 2 runs (8 atoms, 169 k-points, bands at 9 k-points, spin-polarised): 67 to 72 s each on 16 vCPUs (AMD EPYC).", "PBEsol+U single point, 2 runs (8 atoms, 25 k-points, spin-polarised): 5 to 6 s each on 4 vCPUs (AMD EPYC).", "PBEsol+U search for the lowest filling of the orbitals (8 atoms, 25 k-points, spin-polarised, light settings): 9 s on 4 vCPUs (AMD EPYC).", "Together these used 38 vCPU-minutes."]}}